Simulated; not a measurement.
{"formula": "BaCu2GeSe4", "space_group": "P3_121", "property": "point defect", "of": {"defect": "interstitial H"}, "method": {"name": "HSE06 supercell at one k-point, with the atoms held where r²SCAN+rVV10 left them after a search in PBEsol, and corrected for its size", "program": "VASP 6.6.1, with our DFT code for the band gap and the permittivities, and pydefect 0.10.1 for the correction", "known_error": "Hydrogen's levels were 0.09 eV from measured ones on average in eight semiconductors."}, "notes": ["Charges from +1 to −1 were calculated, in a supercell of 72 atoms whose images lie 11.2 Å apart. There, at one mean-value k-point, away from Γ, VASP relaxed 13 defect structures with PBEsol, and then, with r²SCAN+rVV10, the best at each charge that the defect held. A relaxation stops, often at its first step in the second functional, once it is predicted to gain under 4 meV more in the first or 8 meV in the second, and that gain is counted. One that runs out of steps may have up to 50 meV left. The size correction (after Kumagai and Oba) uses a static permittivity of 11.7 to 11.9 by axis.", "Only its likeliest places were calculated, so a lower one may have been missed. Only the nearest neighbours are listed, so longer bonds may be left out.", "The remaining notes are on the crystal's structure and ground state.", "r²SCAN+rVV10 puts Cu's and Ag's filled d levels too high, so such a compound's gap is typically 0.6 to 1.1 eV too narrow, and can close."], "caution": "Some of these results are doubtful; see the notes after them.", "structure": {"cell": {"a": 6.493, "c": 16.159}, "sites": [["Ba", "3a", 0.4508, 0, "1/3"], ["Cu", "6c", 0.0752, 0.4289, 0.4217], ["Ge", "3b", 0.2866, 0, "5/6"], ["Se", "6c", 0.0372, 0.5317, 0.0517], ["Se", "6c", 0.1054, 0.7706, 0.4965]], "relaxed_in": "r²SCAN+rVV10", "starting_structure": "a calculated one from the Materials Project"}, "values": {"host_band_gap_eV": 1.67, "stable_charges": [1, -1], "transition_levels": [{"charges": "+1/-1", "above_valence_band_eV": 0.74, "below_conduction_band_eV": 0.93}]}, "ground_state": {"method": "r²SCAN+rVV10", "program": "our DFT code", "energy_above_hull_meV_per_atom": 10, "magnetic_order": "none"}, "notes_on_the_results": {"notes": ["VASP then ran HSE06 on four of the defect's structures and on the perfect cell, with the atoms held. Those are the states that were stable in r²SCAN or might become so, and the hybrid hasn't tested any other charge. The valence-band top is the perfect cell's highest level, moved by r²SCAN's step from its k-point to the true top, and the gap of 1.7 eV is HSE06's by our DFT code.", "As the Fermi level rises through the gap, the defect's charge goes from +1 to −1. (+1/−1) lies 0.74 eV above the valence-band top and 0.93 eV below the conduction-band bottom. It takes more than one electron at once (negative U), and there the charge 0 lies 0.11 eV higher.", "Counting from the valence-band top, the study from r²SCAN+rVV10's energies, in the same gap, has (+1/−1) at 0.65 eV.", "At a charge of +1, it has 1 Se at 1.56 Å and 1 Cu at 1.76 Å. At a charge of −1, it has 1 Cu at 1.59 Å, and one Cu atom has moved 1.3 Å towards it.", "At a charge of +1, HSE06 leaves a force of 0.7 eV/Å, net of any in the perfect cell, on an atom, so that state might gain up to some tenths of an eV by relaxing."]}, "run_times": {"this_property": ["Our DFT code, r²SCAN single point, 2 runs (24 atoms): 37 s (36 k-points) and 69 s (72 k-points) on 4 vCPUs (AMD EPYC).", "Our DFT code, r²SCAN single point with band energies, 2 runs (24 atoms, 50 k-points): 24 s (bands at 7 k-points) and 50 s (bands at 51 k-points) on 16 vCPUs (AMD EPYC).", "Our DFT code, r²SCAN single point with band energies (24 atoms, 50 k-points, bands at 3 k-points): 61 s on 4 vCPUs (AMD EPYC).", "Our DFT code, HSE06 single point with band energies (24 atoms, 36 k-points, bands at 3 k-points): 4.2 min on 32 vCPUs (AMD EPYC).", "Our DFT code, r²SCAN single point with band energies (24 atoms, 50 k-points, bands at 4 k-points): 36 s on 4 vCPUs (AMD EPYC).", "Our DFT code, r²SCAN DFPT Γ-point phonons, permittivity and Born charges with their ground state (24 atoms, 50 k-points, 147-point k-mesh for the density and further k-points of its own for the field's response): 8.6 min on 16 vCPUs (AMD EPYC).", "pydefect, finite-size charge corrections, 20 runs: 2 to 5 s each on 4 vCPUs, summing to 53 s.", "Its runs, timed or not, include those on the perfect crystal, and the semilocal search for the defect's structures."]}}